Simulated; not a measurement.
{"fragment": "cyclo[CH(SiI2)CHCHCHCH]", "formula": "SiC5H5I2", "face": "Ti₅Si₃(0001)", "about": "Part of a network of reactions for the thermal atomic layer deposition of Ti5Si3 on itself. The slab was cut from the crystal at rev-vdW-DF2's lattice (a = 7.444, c = 5.105 Å), and is 7.7 Å thick, with its lowest 53% of atoms held and Si and Ti outermost. In rev-vdW-DF2 it had the lowest surface energy of 13 endings of 3 low-index faces that aren't polar, each in its smallest cell, at chemical potentials midway between those of the film's equilibria with its two neighbouring solids. It's a magnet in rev-vdW-DF2, with up to 0.3 μB on an atom, and the learned potentials that proposed its structures take no spin. In rev-vdW-DF2's tests of this slab with Cl, CO and an adatom, a finer k-mesh than the energies' moved an energy of adsorption by up to 0.005 eV (0.2%), and more held layers by 0.08 eV (3.8%), where the percentages are of those energies' mean size. The moments lie in the slab's held underside, and the calculated crystal has none. They vary by a few μB a cell with the method and the k-mesh, at little cost in energy. r²SCAN+rVV10 would make the clean slab a stronger magnet, and 10 meV an atom lower than without spin, but that state isn't used.", "method": "Plane-wave PAW DFT. rev-vdW-DF2 made the structures and vibrations, from starts that learned potentials proposed, and r²SCAN+rVV10, optB88-vdW and RPBE are single points on those structures. optB88-vdW is close kin to rev-vdW-DF2, so their agreement shows little, and RPBE has no dispersion, so it binds large fragments too weakly. A star marks what is adsorbed. Each fragment is alone in its cell on a clean face, where a film that grows is crowded and rough. Energies are electronic, with no zero-point energy unless they say so. The slab is Ti54Si36, with its lowest 48 atoms held, in a cell of 1.44 nm² by 27.5 Å, with a dipole correction. Its k-mesh is 2×2 shifted for structures and 3×3 shifted for energies, which are extrapolated from a Gaussian smearing of 0.2 eV. Each energy had a search for lower electronic states. rev-vdW-DF2's also tested for a magnet, and the other methods have spin only where it found one. Free molecules and solids were relaxed in rev-vdW-DF2 too, in cells and meshes of their own, and each method has one cutoff for them and the slab. Atoms count as bonded within 1.22 times the sum of their covalent radii plus 0.1 Å, and hollows of different stacking aren't told apart. Wavenumbers are with the slab held still, so by the reduced mass the stretch of a bond to one of its atoms is too low, by up to about half where that atom is much the lighter.", "search": "The learned potential PET-MAD relaxed 112 starts, which were made by docking it at random sites. It then tried 96 changes to the lowest. Another learned potential relaxed 144 more starts. DFT relaxed 5 of the proposed structures.", "known_errors": ["Against 9 binding energies of H, O and small molecules on Ru, Rh and Ir, derived from measurements, the mean absolute error was 0.33 eV (29% of the mean size) in rev-vdW-DF2, 0.49 (43%) in r²SCAN+rVV10, 0.33 (29%) in optB88-vdW and 0.29 (25%) in RPBE. In rev-vdW-DF2, all of them were too strong. RPBE's error is mostly that of NH₃ and two alkanes, which it binds too weakly or not at all. In rev-vdW-DF2, 7 differences between them of over 0.2 eV (0.61 on average) were 25% off, and 100% had the right sign. So rev-vdW-DF2 missed our pass mark (0.2 eV and 25%, with differences under 50% off and 85% right in sign). Trends between faces are barely tested. No measured case had a halogen, a precursor or a large ligand, or was on Mo or a compound.", "A random 75 early fragments were searched again, about three times as hard and from another seed. In rev-vdW-DF2 that found a state over 0.1 eV lower (3% of a mean formation energy) in 6 of them, by at most 0.8 eV. The larger ones among them had had about 50 to 65 starts on PET-MAD, where later ones have 112."], "first_starts_that_became_something_else_on_PET-MAD": {"cyclo[CH(SiI)CHCHCHCH]* + I*": 28, "cyclo[CH(Si)CHCHCHCH]* + 2 I*": 16, "[I][Si]1[CH]2[CH][CH][CH][CH]21* + I*": 10, "cyclo[CCHCH(SiI)CHCH]* + H* + I*": 3, "others": 10}, "formation_energy_eV": {"reaction": "2 HI(g) + SiH4(g) + 5 CH4(g) → cyclo[CH(SiI2)CHCHCHCH]* + 10.5 H2(g)", "rev-vdW-DF2": 1.21, "r²SCAN+rVV10": 1.93, "optB88-vdW": 1.25, "RPBE": 4.11, "range": "2.90 eV, 136% of their mean size (0.72 eV without RPBE)", "signs": "agree"}, "in_rev-vdW-DF2": {"bonded": "I to 1 Ti (×2); Si to 3 Ti; C to 1 Ti (×5)", "bonds_to_the_slab_Å": {"I1–Ti(s)": [3.0], "Si2–Ti(s)": [2.53, 2.53, 2.53], "I3–Ti(s)": [3.0], "C4–Ti(s)": [2.33], "C6–Ti(s)": [2.37], "C8–Ti(s)": [2.46], "C10–Ti(s)": [2.46], "C12–Ti(s)": [2.37]}, "own_bonds_Å": {"I1–Si2": 2.61, "Si2–I3": 2.61, "Si2–C4": 2.12, "C4–C6": 1.47, "C6–C8": 1.4, "C8–C10": 1.44, "C4–C12": 1.47, "C10–C12": 1.4}, "bader_charge_e": -1.09, "bader_charges_e": {"I1": -0.43, "Si2": 0.37, "I3": -0.43, "C4": -0.47, "C6": -0.14, "C8": -0.1, "C10": -0.1, "C12": -0.14}, "work_function_eV": {"clean": 4.54, "with_it": 4.16}, "d_band_centre_of_the_bonded_atoms_when_clean_eV": 0.95, "moment_of_the_cell_μB": {"clean": 2.07, "with_it": 1.17}, "largest_move_of_a_slab_atom_Å": 0.95, "wavenumbers_cm-1": "38 49 58 69 84 89 97 156 158 224 258 282 293 323 325 562 613 755 767 778 813 839 863 881 956 967 1042 1046 1087 1188 1271 1369 1385 1439 3020 3135 3142 3152 3155", "poses_and_their_eV_above_it_on_the_structures_mesh": [["I to 1 Ti (×2); Si to 3 Ti; C to 1 Ti (×5)", 0.0], ["I to 1 Ti (×2); Si to 3 Ti; C to 1 Ti", 0.28], ["I to 1 Ti (×2); Si to 3 Ti; H to 1 Ti", 0.32], ["I to 1 Ti (×2); Si to 1 Si; C to 1 Ti (×2); C to 2 Ti (×2)", 0.85]], "structure_Å": "I1 0.00 0.00 2.80; Si2 -2.04 -1.17 1.66; I3 -2.03 -3.51 2.80; C4 -3.49 -0.33 2.95; H5 -2.87 -0.69 3.78; C6 -4.83 -0.91 2.77; H7 -5.07 -1.96 2.91; C8 -5.73 0.13 2.52; H9 -6.79 0.02 2.37; C10 -5.01 1.38 2.53; H11 -5.44 2.36 2.37; C12 -3.66 1.12 2.77; H13 -2.86 1.85 2.91; Ti(s) -0.59 -0.12 -0.13; Ti(s) -2.22 -2.94 -0.13; Ti(s) -4.07 0.01 0.72"}, "doubts": ["Some of these results are doubtful; see the notes after them."], "notes_on_the_results": {"doubts": ["It moves an atom of the slab by 0.95 Å, so it doesn't simply lie on the face as that was cut.", "It has no spin in r²SCAN+rVV10, which would make the slab a stronger magnet. Its energy includes rev-vdW-DF2's change with spin less the clean slab's, of -0.01 eV.", "It had the program's warning on its electronic state: unconfirmed state."]}, "run_times": ["a search for a fragment's poses with the learned potential PET-MAD (103 atoms): 934 s on 16 vCPUs (Intel Xeon).", "relaxations with a learned potential, and not DFT (103 atoms): 22 s on one shared H100.", "rev-vdW-DF2 relaxation of a slab, 6 runs (90 to 103 atoms): 360 to 1,723 s each on 16 vCPUs (AMD EPYC, Intel Xeon).", "rev-vdW-DF2 single point on a slab, with a search for lower electronic states, 4 runs (90 to 103 atoms): 60 to 3,225 s each on 16 vCPUs (AMD EPYC).", "r²SCAN+rVV10 single point on a slab, with a search for lower electronic states, 2 runs (90 to 103 atoms): 168 to 304 s each on 16 vCPUs (AMD EPYC).", "optB88-vdW single point on a slab, with a search for lower electronic states (90 atoms): 2,312 s on 16 vCPUs (Intel Xeon).", "RPBE single point on a slab, with a search for lower electronic states (90 atoms): 973 s on 16 vCPUs (AMD EPYC).", "rev-vdW-DF2 single point on a slab, with a search for lower electronic states (103 atoms): 1,234 s on 32 vCPUs (AMD EPYC).", "rev-vdW-DF2 force constants of an adsorbate by finite differences in the DFT code, 3 runs (103 atoms): 1,186 to 1,857 s each on 16 vCPUs (AMD EPYC, Intel Xeon).", "optB88-vdW single point on a slab, with a search for lower electronic states (103 atoms): 600 s on 32 vCPUs (AMD EPYC).", "RPBE single point on a slab, with a search for lower electronic states (103 atoms): 1,884 s on 32 vCPUs (Intel Xeon)."]}